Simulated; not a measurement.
{"series": "Ag adatoms on metals' fcc (110) faces", "what_changes": "the substrate's metal", "about": "These values are gathered from the members' own records, and the series may have further members that aren't given here. A pair of members is compared in the methods that have both. The methods disagree on it if two put it in opposite orders, each by more than any stated margin, and it's otherwise too close to tell if one is within that margin. Signs are counted likewise. A percentage is null where the mean size is within the margin. Agreement between methods doesn't show that they're right.", "quantities": [{"quantity": "barrier for hopping, in the easiest direction, in eV", "methods_and_checks": ["Plane-wave PAW in the DFT code. Sites and paths were searched on a learned potential that was corrected to each member's first method, and were converged in every semilocal one, while any hybrid's values are single points. A barrier for hopping is the highest saddle on the lowest route that was found from the adatom's lowest site to a copy of it, less that site's energy. On flat faces, mostly of metals, r²SCAN+rVV10's barriers have a median error of 26% against 87 measurements, which misses our mark of 20%."], "members": [{"member": "Al(110)", "r²SCAN+rVV10": 0.517, "PBEsol": 0.499, "RPBE": 0.409}, {"member": "Cu(110)", "r²SCAN+rVV10": 0.281, "PBEsol": 0.297, "RPBE": 0.234}, {"member": "Rh(110)", "note": "Its own record lists a doubt.", "PBEsol": 0.481, "r²SCAN+rVV10": 0.425, "RPBE": 0.351}, {"member": "Ag(110)", "r²SCAN+rVV10": 0.293, "PBEsol": 0.319, "RPBE": 0.235}, {"member": "Ir(110)", "note": "Its own record lists a doubt.", "PBEsol": 0.521, "r²SCAN+rVV10": 0.463, "RPBE": 0.357}], "agreement": {"margin": 0.02, "all methods": {"on_each_member's_sign": {"agree": 5, "disagree": 0}, "on_each_pair's_order": {"agree": 6, "disagree": 1, "too_close_to_tell": 3}}, "PBEsol against r²SCAN+rVV10": {"on_each_member's_sign": {"agree": 5, "disagree": 0}, "on_each_pair's_order": {"agree": 7, "disagree": 1, "too_close_to_tell": 2}, "mean_difference": 0.0276, "mean_absolute_difference_as_percent_of_the_mean_size": 8.8, "mean_absolute_difference_in_changes_between_members_as_percent_of_their_mean_size": 29.9}, "RPBE against r²SCAN+rVV10": {"on_each_member's_sign": {"agree": 5, "disagree": 0}, "on_each_pair's_order": {"agree": 8, "disagree": 0, "too_close_to_tell": 2}, "mean_difference": -0.0786, "mean_absolute_difference_as_percent_of_the_mean_size": 19.9, "mean_absolute_difference_in_changes_between_members_as_percent_of_their_mean_size": 26.5}}}, {"quantity": "barrier for hopping, in any other direction, in eV", "methods_and_checks": ["Plane-wave PAW in the DFT code. Sites and paths were searched on a learned potential that was corrected to each member's first method, and were converged in every semilocal one, while any hybrid's values are single points. A barrier for hopping is the highest saddle on the lowest route that was found from the adatom's lowest site to a copy of it, less that site's energy. On flat faces, mostly of metals, r²SCAN+rVV10's barriers have a median error of 26% against 87 measurements, which misses our mark of 20%."], "members": [{"member": "Al(110)", "r²SCAN+rVV10": 0.877, "PBEsol": 0.971, "RPBE": 0.625}, {"member": "Cu(110)", "r²SCAN+rVV10": 1.055, "PBEsol": 1.075, "RPBE": 0.754}, {"member": "Rh(110)", "note": "Its own record lists a doubt.", "PBEsol": 1.065, "r²SCAN+rVV10": 1.011, "RPBE": 0.736}, {"member": "Ag(110)", "r²SCAN+rVV10": 1.095, "PBEsol": 1.091, "RPBE": 0.731}, {"member": "Ir(110)", "note": "Its own record lists a doubt.", "PBEsol": 1.007, "r²SCAN+rVV10": 0.971, "RPBE": 0.671}], "agreement": {"margin": 0.02, "all methods": {"on_each_member's_sign": {"agree": 5, "disagree": 0}, "on_each_pair's_order": {"agree": 7, "disagree": 1, "too_close_to_tell": 2}}, "PBEsol against r²SCAN+rVV10": {"on_each_member's_sign": {"agree": 5, "disagree": 0}, "on_each_pair's_order": {"agree": 8, "disagree": 0, "too_close_to_tell": 2}, "mean_difference": 0.04, "mean_absolute_difference_as_percent_of_the_mean_size": 4.2, "mean_absolute_difference_in_changes_between_members_as_percent_of_their_mean_size": 44.2}, "RPBE against r²SCAN+rVV10": {"on_each_member's_sign": {"agree": 5, "disagree": 0}, "on_each_pair's_order": {"agree": 7, "disagree": 1, "too_close_to_tell": 2}, "mean_difference": -0.298, "mean_absolute_difference_as_percent_of_the_mean_size": 29.8, "mean_absolute_difference_in_changes_between_members_as_percent_of_their_mean_size": 48.1}}}, {"quantity": "barrier for exchange with a surface atom, in eV", "methods_and_checks": ["Plane-wave PAW in the DFT code. Sites and paths were searched on a learned potential that was corrected to each member's first method, and were converged in every semilocal one, while any hybrid's values are single points. In an exchange the adatom takes a surface atom's place, and that atom becomes the adatom. On flat faces, mostly of metals, r²SCAN+rVV10's barriers have a median error of 26% against 87 measurements, which misses our mark of 20%."], "members": [{"member": "Al(110)", "r²SCAN+rVV10": 0.381, "PBEsol": 0.375, "RPBE": 0.366}, {"member": "Cu(110)", "r²SCAN+rVV10": 0.437, "PBEsol": 0.446, "RPBE": 0.395}, {"member": "Rh(110)", "note": "Its own record lists a doubt.", "PBEsol": 1.129, "r²SCAN+rVV10": 0.976, "RPBE": 0.986}, {"member": "Ag(110)", "r²SCAN+rVV10": 0.295, "PBEsol": 0.343, "RPBE": 0.249}, {"member": "Ir(110)", "note": "Its own record lists a doubt.", "PBEsol": 1.46, "r²SCAN+rVV10": 1.347, "RPBE": 1.289}], "agreement": {"margin": 0.02, "all methods": {"on_each_member's_sign": {"agree": 5, "disagree": 0}, "on_each_pair's_order": {"agree": 10, "disagree": 0}}, "PBEsol against r²SCAN+rVV10": {"on_each_member's_sign": {"agree": 5, "disagree": 0}, "on_each_pair's_order": {"agree": 10, "disagree": 0}, "mean_difference": 0.0634, "mean_absolute_difference_as_percent_of_the_mean_size": 9.6, "mean_absolute_difference_in_changes_between_members_as_percent_of_their_mean_size": 15.6}, "RPBE against r²SCAN+rVV10": {"on_each_member's_sign": {"agree": 5, "disagree": 0}, "on_each_pair's_order": {"agree": 10, "disagree": 0}, "mean_difference": -0.0302, "mean_absolute_difference_as_percent_of_the_mean_size": 5.0, "mean_absolute_difference_in_changes_between_members_as_percent_of_their_mean_size": 6.2}}}, {"quantity": "adsorption energy, in eV", "methods_and_checks": ["Plane-wave PAW in the DFT code. Sites and paths were searched on a learned potential that was corrected to each member's first method, and were converged in every semilocal one, while any hybrid's values are single points. An adsorption energy is from the clean slab and the free atom, and is negative where the atom binds. Against 26 measured adsorption energies of metal atoms, nearly all on metals, r²SCAN+rVV10's median error is 26% (0.53 eV; always guessing the measured median gives 15%), and it binds too strongly in 21. That misses our mark of 10%."], "members": [{"member": "Al(110)", "r²SCAN+rVV10": -3.063, "PBEsol": -3.2, "RPBE": -2.255}, {"member": "Cu(110)", "r²SCAN+rVV10": -3.085, "PBEsol": -3.026, "RPBE": -2.074}, {"member": "Rh(110)", "note": "Its own record lists a doubt.", "PBEsol": -3.298, "r²SCAN+rVV10": -3.293, "RPBE": -2.309}, {"member": "Ag(110)", "r²SCAN+rVV10": -2.9, "PBEsol": -2.824, "RPBE": -1.868}, {"member": "Ir(110)", "note": "Its own record lists a doubt.", "PBEsol": -3.455, "r²SCAN+rVV10": -3.483, "RPBE": -2.423}], "agreement": {"margin": 0.02, "all methods": {"on_each_member's_sign": {"agree": 5, "disagree": 0}, "on_each_pair's_order": {"agree": 9, "disagree": 1}}, "PBEsol against r²SCAN+rVV10": {"on_each_member's_sign": {"agree": 5, "disagree": 0}, "on_each_pair's_order": {"agree": 9, "disagree": 1}, "mean_difference": 0.0042, "mean_absolute_difference_as_percent_of_the_mean_size": 1.9, "mean_absolute_difference_in_changes_between_members_as_percent_of_their_mean_size": 35.1}, "RPBE against r²SCAN+rVV10": {"on_each_member's_sign": {"agree": 5, "disagree": 0}, "on_each_pair's_order": {"agree": 9, "disagree": 1}, "mean_difference": 0.979, "mean_absolute_difference_as_percent_of_the_mean_size": 30.9, "mean_absolute_difference_in_changes_between_members_as_percent_of_their_mean_size": 39.5}}}]}